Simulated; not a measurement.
{"formula": "Ni3(BO3)2", "space_group": "Pnnm", "property": "relaxed structure and ground state", "method": {"name": "revPBE+D3", "program": "dft", "in_general": "The crystal is relaxed with density functional theory in a plane-wave PAW code, using revPBE+D3, with spin. That is revPBE, a GGA functional, with the D3(BJ) correction for dispersion forces. DFT starts from a learned potential's guess (PET-MAD or PET-OMat) where that lies near the starting structure, and from the starting structure too where the guess goes far. A few collinear magnetic orders are tried wherever a moment survives, and the relaxation keeps the starting symmetry unless such an order lowers it. All this is at 0 K, for perfectly ordered crystals, without zero-point energy, spin–orbit coupling or a Hubbard U."}, "caution": "Some of these results are doubtful; see the notes after them.", "values": {"volume_Å3_per_atom": 9.18, "density_g_per_cm3": 4.83, "formation_energy_eV_per_atom": -1.338, "band_gap_eV": 1.17, "least_direct_gap_eV": 1.22, "magnetic_order": "antiferromagnetic", "net_spin_moment_μB_per_formula_unit": 0.0, "largest_atomic_spin_moment_μB": 1.56}, "structure": {"cell": {"a": 4.474, "b": 5.433, "c": 8.305}, "sites": [["Ni", "2a", 0, 0, 0], ["Ni", "4f", 0, 0.5, 0.1839], ["B", "4g", 0.4595, 0.2543, 0], ["O", "4g", 0.2442, 0.6757, 0], ["O", "8h", 0.2003, 0.7022, 0.3587]], "relaxed_in": "revPBE+D3", "starting_structure": "a measured one from the Crystallography Open Database", "before_relaxation": {"space_group": "Pnnm", "cell": {"a": 4.459, "b": 5.396, "c": 8.297}, "sites": [["Ni", "2a", 0, 0, 0], ["Ni", "4f", 0, 0.5, 0.1843], ["B", "4g", 0.4561, 0.2551, 0], ["O", "4g", 0.2489, 0.6757, 0], ["O", "8h", 0.2012, 0.7011, 0.3601]]}}, "measured": ["Measured at an unlisted temperature: a = 4.459 Å, b = 5.396 Å and c = 8.297 Å (Zeitschrift für Kristallographie 166, 129, 1984; COD 9011451). The relaxed volume is 1.1% larger. In the measured cell, the relaxed fractional coordinates put every atom within 0.03 Å of its measured place."], "notes_on_the_results": {"notes": ["Relaxed Ni₃(BO₃)₂: space group Pnnm, 22 atoms in the primitive cell, 9.18 Å³ per atom, 4.83 g/cm³", "Neighbours: Ni1 has 6 O (2 at 2.07 and 4 at 2.09 Å) [NiO₆ octahedron, angles 68 to 112°]. Ni2 has 6 O (2 at 2.03, 2 at 2.11 and 2 at 2.13 Å) [NiO₆ octahedron, angles 82 to 105°]. B has 3 O (1 at 1.38 and 2 at 1.40 Å). O1 has 1 B at 1.38 Å and 3 Ni (1 at 2.07 and 2 at 2.11 Å). O2 has 1 B at 1.40 Å and 3 Ni (1 at 2.03, 1 at 2.09 and 1 at 2.13 Å). The shortest Ni–Ni distance is 3.06 Å.", "Formation energy: −1.338 eV per atom, from ferromagnetic fcc Ni (space group Fm-3m), α-rhombohedral B (space group R-3m) and O₂ molecules.", "D3's coefficients for Ni aren't steady in this crystal. As its lengths go from 85% to 102%, their change moves D3's energy by 55 meV per atom, by the program s-dftd3. In our tests of HSE06+D3, crystals in which it moved by over 8 meV per atom typically came out 2% larger in volume than in r²SCAN+rVV10, and others 3% smaller. So this cell and its energy may be false.", "Magnetism: antiferromagnetic, with no net moment. Spins are parallel out to 3.12 Å, and opposed in half of the Ni1–Ni2 pairs at 3.45 Å and in half of the Ni2–Ni2 pairs at 3.69 Å. The moments within atomic spheres, whose radii are about 0.4 of each atom's shortest bond and so grow with it, are Ni1 ±1.52; Ni2 ±1.56; O1 ±0.10; O2 ±0.12 and ±0.05 μB.", "This is the lowest state found from 27 collinear starts. On the structure relaxed from parallel spins, rougher runs with fewer k-points give the states these energies in meV per Ni, by the share of pairs that are opposed: this order (none of Ni2–Ni2 at 3.07 Å, half of Ni1–Ni2 at 3.45 Å and half of Ni2–Ni2 at 3.68 Å), −22; all of Ni2–Ni2 at 3.07 Å, half of Ni1–Ni2 at 3.45 Å and half of Ni2–Ni2 at 3.68 Å, −19.5; all of Ni2–Ni2 at 3.07 Å, half of Ni1–Ni2 at 3.45 Å and none of Ni2–Ni2 at 3.68 Å, −18.1; parallel, 0. With each relaxed and with the full k-points, this state lies 23 meV per Ni below parallel spins. The list leaves out further states, from −17.4 up.", "Band gap (revPBE+D3): 1.17 eV, indirect. The least direct gap is 1.22 eV. That is in the zone of the magnetic cell, which is twice as large as the crystal's primitive cell and folds its bands."], "on_the_method": {"caveats": ["D3's coefficients for Ni aren't steady in this crystal. As its lengths go from 85% to 102%, their change moves D3's energy by 55 meV per atom, by the program s-dftd3. In our tests of HSE06+D3, crystals in which it moved by over 8 meV per atom typically came out 2% larger in volume than in r²SCAN+rVV10, and others 3% smaller. So this cell and its energy may be false.", "D3's coefficients change steeply with this crystal's size, which may have given it a false cell, energy, modulus or magnetic order."]}}, "run_times": {"this_calculation": ["revPBE+D3 single point, 23 runs: from 11 s (22 atoms, 72 k-points, light settings) to 3.0 min (44 atoms, 36 k-points, spin-polarised, light settings) on 4 vCPUs, summing to 22 min.", "revPBE+D3 single point, 11 runs (spin-polarised): from 6 s (44 atoms, 32 k-points, light settings) to 38 s (44 atoms, 120 k-points) on 16 vCPUs, summing to 2.9 min.", "revPBE+D3 relaxation, 2 runs (spin-polarised): 1.8 min (22 atoms, 108 k-points, 7 steps) and 2.8 min (44 atoms, 120 k-points, 5 steps) on 16 vCPUs (Intel Xeon).", "revPBE+D3 single point with band energies, 2 runs (44 atoms, 120 k-points, spin-polarised): 50 s (bands at 48 k-points) and 56 s (bands at 72 k-points) on 16 vCPUs (AMD EPYC).", "s-dftd3, D3 dispersion energies at several volumes (22 atoms): 1 s on 4 vCPUs (AMD EPYC).", "Together these used 4.0 vCPU-hours."]}}